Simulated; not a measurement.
{"formula": "Sc4CSb2", "space_group": "I4/mmm", "property": "magnetic ground state among collinear orders", "method": {"name": "r²SCAN", "program": "dft", "known_error": "On metals with no moment on V to Ni or in an f shell in our tests, it told rightly whether a magnet has a net moment or is an antiferromagnet in 4 of 7, gave moments to 7 of 18 that have no magnetic order, and made weak magnets' moments several times too large. Its competing phases and elements may have used any of our builds. Put on one zero, their energies agreed within 0.13 meV per atom in nine of ten, but about one magnetic run in fifty ended in another state."}, "notes": ["The moments are spins alone, and a site's is that within a sphere whose radius is about 0.4 of its atom's shortest bond.", "A label such as Sc1 counts that element's sites, in the structure's order.", "The values with spin–orbit coupling rest on a further run, with no atom moved and the spins started along c. All the others leave it out.", "The polarisation is averaged over about 0.1 eV."], "caution": "Some of these results are doubtful; see the notes after them.", "structure": {"cell": {"a": 4.441, "c": 14.855}, "sites": [["Sc", "4c", 0, 0.5, 0], ["Sc", "4e", 0, 0, 0.1542], ["C", "2a", 0, 0, 0], ["Sb", "4e", 0, 0, 0.3555]], "relaxed_in": "r²SCAN", "starting_structure": "a calculated one from the Open Quantum Materials Database"}, "values": {"magnetic_order": "ferromagnetic", "kind_of_order_is_decided_in_this_method": false, "net_moment_μB_per_formula_unit": 1.2, "magnetisation_T": 0.095, "site_moments_μB": {"Sc1": 0.13, "Sc2": 0.18, "C": -0.05}, "spin_polarisation_at_fermi_level_percent": 30, "with_spin_orbit": {"sizes_of_spin_moments_μB": {"Sc": 0.16}, "net_spin_moment_μB_per_formula_unit": 1.27}, "without_it_on_the_same_k_points": {"sizes_of_spin_moments_μB": {"Sc": 0.16}, "net_spin_moment_μB_per_formula_unit": 1.26}, "list_of_orders": [{"order": "parallel spins", "energy_meV_per_magnetic_atom": 0}, {"order": "no moments", "energy_meV_per_magnetic_atom": 4.0}]}, "ground_state": {"method": "r²SCAN", "program": "dft", "energy_above_hull_meV_per_atom": 0}, "notes_on_the_results": {"notes": ["By their coarse meshes of k-points, the list's energies can be several meV off.", "The magnetic order is undecided, since the lowest states are too close to rank with confidence. One of them has no moments, and the values are for another. DFT often gives a metal weak moments that the real one lacks, so this one's may not be real.", "No state is clearly lower than this one, of those found from nine collinear starts. The list's distances and energies, per Sc, are from rougher runs with fewer k-points, on the structure relaxed from parallel spins. With the two compared states relaxed and with the full k-points, the best other state lies 3.4 meV per Sc higher. One rougher run, whose opposed spins are slight within the atomic spheres, ended 2.6 meV per Sc above parallel spins, and isn't counted among the other states."]}}